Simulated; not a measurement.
{"formula": "Tl2Ac2Ti3O10", "space_group": "I4/mmm", "property": "relaxed structure and formation energy", "method": {"name": "r²SCAN+rVV10", "program": "our DFT code", "known_error": "On layered crystals in our tests, it missed measured formation enthalpies by 0.08 eV per atom and volumes by 1.9% on average."}, "notes": ["A learned potential took the relaxation's first steps, and DFT finished it. No distortion of lower symmetry was looked for, except any that an order of spins or orbitals brings, so the crystal may be unstable against one.", "The values with spin–orbit coupling rest on a further run, with no atom moved. All the others leave it out. In our tests on six compounds, our DFT code and VASP differed by 0.01 eV per atom on average in the coupling's effect on the formation energy.", "The hull is built from a list of measured and predicted phases of these elements, in the same method. Most of those were relaxed by a learned potential and then loosely by DFT, which in a few left the potential's cell as it was.", "In our tests the cohesive energies of 22 transition metals missed by 0.4 eV per atom on average, and a compound carries its elements' errors in proportion.", "Without spin–orbit coupling, which lowers free atoms of Tl, Pb, Bi and Po, the cohesive energy is too high.", "A label such as Ti1 counts that element's sites, in the structure's order.", "Our list of phases has no other structure of this formula, so none was compared.", "Actinium has no stable isotope, so this crystal is radioactive.", "The gap in r²SCAN+rVV10 is typically 20 to 30% too narrow, by our tests."], "structure": {"cell": {"a": 3.897, "c": 31.26}, "sites": [["Tl", "4e", 0, 0, 0.2906], ["Ac", "4e", 0, 0, 0.4308], ["Ti", "2a", 0, 0, 0], ["Ti", "4e", 0, 0, 0.1373], ["O", "4c", 0, 0.5, 0], ["O", "4e", 0, 0, 0.0617], ["O", "4e", 0, 0, 0.193], ["O", "8g", 0, 0.5, 0.1247]], "relaxed_in": "r²SCAN+rVV10", "before_relaxation": {"source": "a guess, made by putting other elements into another crystal's structure, and relaxing or resizing it with learned potentials", "space_group": "I4/mmm", "cell": {"a": 3.891, "c": 31.938}, "sites": [["Tl", "4e", 0, 0, 0.2917], ["Ac", "4e", 0, 0, 0.4317], ["Ti", "2a", 0, 0, 0], ["Ti", "4e", 0, 0, 0.1351], ["O", "4c", 0, 0.5, 0], ["O", "4e", 0, 0, 0.0608], ["O", "4e", 0, 0, 0.1896], ["O", "8g", 0, 0.5, 0.1221]]}}, "values": {"formation_energy_eV_per_atom": -3.148, "energy_above_hull_meV_per_atom": 0, "cohesive_energy_eV_per_atom": 6.42, "band_gap_eV": 1.78, "gap_is_direct": false, "least_direct_gap_eV": 2.45, "density_g_per_cm3": 8.16, "volume_Å3_per_atom": 13.96, "magnetic_order": "none", "formation_energy_with_spin_orbit_eV_per_atom": -3.125, "band_gap_with_spin_orbit_eV": 1.76, "least_direct_gap_with_spin_orbit_eV": 2.39, "dimensions_of_bonding": 3, "is_polar": false, "nearest_neighbours_Å": {"Ti–O": 1.74, "Ac–O": 2.61, "Tl–O": 2.8}, "neighbours": {"Tl": "9 O (4 at 2.80, 1 at 3.05 and 4 at 3.29 Å)", "Ac": "12 O (4 at 2.61, 4 at 2.77 and 4 at 2.91 Å) [AcO₁₂ cuboctahedron]", "Ti1": "6 O (2 at 1.93 and 4 at 1.95 Å) [TiO₆ octahedron]", "Ti2": "6 O (1 at 1.74, 4 at 1.99 and 1 at 2.36 Å) [TiO₆ octahedron, uneven bonds, angles 79 to 101°]", "O1": "2 Ti at 1.95 Å (180° apart) and 4 Ac at 2.91 Å", "O2": "2 Ti at 1.93 and 2.36 Å (180° apart) and 4 Ac at 2.77 Å", "O3": "1 Ti at 1.74 Å and 5 Tl (4 at 2.80 and 1 at 3.05 Å)", "O4": "2 Ti at 1.99 Å (157° apart), 2 Ac at 2.61 Å and 2 Tl at 3.29 Å"}, "shortest_distances_of_other_pairs_Å": {"Ac–Ti": 3.48, "Tl–Ti": 3.56, "Tl–Tl": 3.75, "Ac–Ac": 3.9, "Ti–Ti": 3.9}, "lowest_mixture_of_other_formulas": [{"formula": "Ac2Ti2O7", "space_group": "Cmc2_1", "share_of_atoms": 0.647, "formation_energy_eV_per_atom": -3.705, "structure_is_by_analogy": true}, {"formula": "Tl2TiO3", "space_group": "Pnma", "share_of_atoms": 0.353, "formation_energy_eV_per_atom": -2.091, "structure_is_from": "the Materials Project"}], "energy_above_that_mixture_meV_per_atom": -12}, "notes_on_the_results": {"notes": ["Through its 9 O, Tl shares faces with 4 Tl, 1 Ac and 4 Ti, edges with 4 Tl, and corners with 4 Tl, 4 Ac and 1 Ti. Through its 12 O, Ac shares faces with 1 Tl, 5 Ac and 8 Ti, and corners with 4 Tl and 8 Ac. Through its 6 O, Ti1 shares faces with 8 Ac, and corners with 6 Ti (Ti–O–Ti 180°). Through its 6 O, Ti2 shares faces with 4 Tl and 4 Ac, and corners with 1 Tl and 5 Ti (Ti–O–Ti 157 to 180°).", "The formation energy is relative to hcp Tl, fcc Ac, ω-Ti (lower in r²SCAN+rVV10 than its usual form) and O₂ molecules.", "No moments survive from a start with parallel spins.", "The band gap is indirect, from a point near k = (0.45, 0, 0.05) to the zone-boundary point k = (0, 0, 1). The least direct gap lies at the zone-boundary point k = (0, 0, 1). Here k is in the reciprocal axes of the conventional cell."]}, "run_times": {"relaxation_and_ground_state": ["The learned potential PET-MAD, first guess at the structure, which DFT may not use (17 atoms): 16 s on 4 vCPUs (AMD EPYC).", "Our DFT code, r²SCAN+rVV10 single point, 2 runs (17 atoms): 11 s (25 k-points) and 63 s (49 k-points, spin-polarised) on 4 vCPUs.", "Our DFT code, r²SCAN+rVV10 relaxation (17 atoms, 49 k-points, 13 steps): 2.2 min on 4 vCPUs (AMD EPYC).", "Our DFT code, r²SCAN+rVV10 relaxation (17 atoms, 200 k-points, 2 steps): 27 s on 16 vCPUs (Intel Xeon).", "Our DFT code, r²SCAN+rVV10 single point with band energies (17 atoms, 49 k-points, bands at 44 k-points): 16 s on 16 vCPUs (Intel Xeon).", "Our DFT code, r²SCAN+rVV10 single point with band energies, 3 runs (17 atoms, 49 k-points): from 31 s (bands at 18 k-points) to 34 s (bands at 15 k-points) on 4 vCPUs (Intel Xeon), summing to 97 s.", "Our DFT code, r²SCAN+rVV10+SOC single point with band energies (17 atoms, 25 k-points, bands at 10 k-points): 35 s on 16 vCPUs (Intel Xeon).", "Together these used 42 vCPU-minutes."]}}